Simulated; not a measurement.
{"subject": "A step of wet etching: the Si–O bond of Si(OH)₃–OSi(OH)₃, attacked in water by HF with HCl, with 3 further water molecules", "context": "The cluster is a free molecule that stands for one site of SiO₂, with no lattice to hold it. The etchant is met in HF–HCl cleans. Clusters and etchants are crossed systematically, so this needn't be a workable etch, and one step's rate isn't a film's etch rate.", "cluster_smiles": "O[Si](O)(O)[O:2][Si:1](O)(O)O", "etchant_smiles": "[FH:3].Cl", "numbered_atoms": "1 is the centre, 2 leaves it, and 3 or an atom like it attacks. Protons on N, O, S and halogens are free to move, so the names are of the starting forms.", "total_charge": 0, "method": {"search": "A learned potential (OrbMol-v2), with a correction for the solvent that we fitted to DFT, searched at random for the complexes, intermediates and saddles, with protons passing directly or by way of the other molecules. It kept only paths on which the named etchant breaks the named bond, though a water may bind the centre too, and which leave the cluster's other bonds whole. So an attack by another of the molecules, on another bond or on a capping group may be faster. Most of that search ran on a quicker network that we taught to copy the potential, which then refined the lowest. All structures are closed shells, so no path by way of radicals, or of the solid's own electrons and holes, was searched.", "structures_and_vibrations": "B3LYP-D4 in PySCF, in a C-PCM continuum of water with SMD's radii (but at least 2 Å for metals), then converged the lowest candidates, followed each saddle downhill to both its ends by relaxations in short steps, and gave the vibrations, by differences of its forces. Its basis is def2-SVP on H to F, and def2-TZVP on heavier atoms without the main groups' f functions, with diffuse functions on N, chalcogens and halogens. Every structure, vibration and energy here is from DFT or beyond. ", "energies": "Final energies are single points by PySCF, in the def2-TZVPD basis with density fitting, in SMD's continuum of water at 25 °C, with SMD18's radii for Br and I and at least 2 Å for each metal. Elements past Kr have def2's scalar-relativistic core potentials, and there is no other relativity, no spin–orbit coupling and no counterpoise correction. The second continuum is C-PCM, with 1.2 times the van der Waals radii (1.32 Å for H, and at least 2.4 Å for metals) and no surface tensions. The values in a vacuum are on the same structures. There most ions with two or more negative charges don't bind their last electrons, which only the basis holds in. CCSD(T) is a composite estimate of its basis limit in a vacuum, with ωB97M-V's solvation energy added: Hartree–Fock in quadruple zeta, MP2's correlation extrapolated from triple and quadruple zeta (both by PySCF), and Psi4's DLPNO-CCSD(T) less its local MP2 in triple zeta, with its normal cut-offs, but for a tight one on pairs and looser ones on triples. The bases are jun-cc-pV(n+d)Z for H, B to F and Al to Cl, cc-pwCVnZ for the d block, and aug-cc-pwCVnZ less its highest diffuse shell for the heavier p block, with core potentials from Cu on. The d block's outer cores and the heavier p block's d shells are correlated, and other cores are frozen. On 14 small reactions of ours, the local approximation was 0.014 eV (0.6% of their mean size) from canonical CCSD(T) on average, and at most 0.04 eV (3%), and bound every complex a little too weakly.", "charges_and_bond_orders": "Charges, Wiberg's bond orders (both in intrinsic atomic orbitals) and frontier levels are ωB97M-V's in SMD. Atoms are numbered by their lines in that point's own structure, and angles are in degrees.", "free_energies": "A free energy adds to each method's energy the zero-point and thermal terms of a rigid rotor and harmonic oscillator, with Grimme's free-rotor entropy for soft modes, at 1 mol/L. Each state is the lowest arrangement that was found for it, with no symmetry number or entropy of conformers, so values are for one bond. Changes of conformer and of hydrogen bonds, the moves of protons away from an intermediate's centre or within the reactants' and products' complexes, and a metal's uptake of water are all taken to be fast.", "barriers_and_rates": "The barrier is the largest rise in free energy along the path, from the separate reactants, their complex, or any intermediate that is reached before that rise's top. B3LYP-D4, with estimated thermal terms, judges which minima off the path are so reached. But where such a minimum seemed deep enough to raise the barrier, and its way in lay within about 30 kJ/mol of that top, ωB97M-V at 25 °C settles it for all methods. Every method's barrier is along the path that is lowest by ωB97M-V, which needn't be its own lowest. Rates are Eyring's, with no tunnelling or recrossing. The continuum is that of pure water at 25 °C at every temperature, which is a rough stand-in for a hot or concentrated bath, and its own entropy is counted in the energy. Bringing molecules together costs a gas's entropy here, so a barrier from the separate reactants probably grows too fast with temperature, by roughly 15 kJ/mol in 100 K, and these rates give no reliable activation energy."}, "known_errors": "These calculations missed their check against measurements, in every method. On 31 measured rates of molecules in water, ωB97M-V's barriers are 13 kJ/mol (17%) off on average, which is over a hundredfold in rate. It orders 49 of 53 clearly different pairs of molecules' rates rightly, but its differences are about as far off as the measured ones are large. Against 19 etch rates of Si, Ge and their compounds, each taken as one site's barrier, it's 27 kJ/mol (30%) off, and orders only 16 of 21 clear pairs rightly, so it doesn't predict selectivities. Its 22 activation energies are 30 kJ/mol (51%) too low on average. No molecule tested an oxidation, fluoride's attack on Si, or any bond of Si or Ge but Si–O, and nothing tested HfO₂, ZrO₂, a low-k film or any III–V compound but AlN. For Si–O bonds, ωB97M-V's barriers are 13 kJ/mol (19%) too high on average for four methylsiloxanes with H₃O⁺ and OH⁻, but 30 (30%) too low against six etch rates of silica. In our own tests, three new searches in place of the one, with an earlier and less thorough way of following them up, moved 102 barriers by 4 kJ/mol (6%) on average, 13 of them by over 10, and by at most 26. Converging and vibrating the structures again in a triple-zeta basis on every atom moved 21 smaller cases' barriers by 1.2 kJ/mol (1.4%) on average, and by at most 4. The forces leave out the grid's response. Adding it, on a finer grid, moved 34 structures' free energies by 0.3 kJ/mol on average (0.4% of a typical barrier), and by at most 3.", "separate_reactants": {"about": "The zero of every level is the cluster alone at 1 mol/L, and the etchant together with its waters at 1 mol/L, each in the continuum. That leaves out the coming together of Cl⁻, H₃O⁺ and HF from a dilute bath, whose free energy is +45 kJ/mol by ωB97M-V at 1 mol/L, from three waters round each.", "cluster": {"centre": "Si6", "centre's_charge": 1.98, "centre's_neighbours": [{"atoms": "Si6–O5", "group": "O(Si), which leaves", "length_ang": 1.624, "bond_order": 0.7, "charge": -1.03, "hydrogen_bonds_accepted": 0}, {"atoms": "Si6–O7", "group": "OH", "length_ang": 1.631, "bond_order": 0.75, "charge": -0.92, "hydrogen_bonds_accepted": 0, "angle_from_the_leaving_atom": 113}, {"atoms": "Si6–O8", "group": "OH", "length_ang": 1.633, "bond_order": 0.75, "charge": -0.92, "hydrogen_bonds_accepted": 0, "angle_from_the_leaving_atom": 106}, {"atoms": "Si6–O9", "group": "OH", "length_ang": 1.634, "bond_order": 0.76, "charge": -0.92, "hydrogen_bonds_accepted": 0, "angle_from_the_leaving_atom": 110}], "highest_filled_eV": -11.518, "lowest_empty_eV": 0.468}, "etchant_with_its_waters": {"molecules": "Cl⁻ + HF + H₃O⁺ + 2 H₂O", "highest_filled_eV": -9.801, "imaginary_modes_counted_as_real_per_cm": ["38i"]}}, "mechanism": "associative: the centre takes a new group, and the bond breaks afterwards", "lowest_path_found": [{"point": "the reactants' complex", "molecules": "Si₂H₆O₇ + HF + Cl⁻ + H₃O⁺ + 2 H₂O", "free_energy_at_25_C_kJ_per_mol": {"ωB97M-V": 8.7, "PBE0-D3(BJ)": 3.6, "r²SCAN-D4": 5.5, "LC-ωPBE-D3(BJ)": 13.5, "ωB97M-V in C-PCM": 15.1}, "energy_without_thermal_terms_by_ωB97M-V_kJ_per_mol": -72.9, "centre": "Si6", "centre's_charge": 1.96, "centre's_neighbours": [{"atoms": "Si6–O5", "group": "O(Si), which leaves", "length_ang": 1.626, "bond_order": 0.7, "charge": -1.02, "hydrogen_bonds_accepted": 0}, {"atoms": "Si6–O7", "group": "OH", "length_ang": 1.629, "bond_order": 0.77, "charge": -0.93, "hydrogen_bonds_accepted": 0, "angle_from_the_leaving_atom": 111}, {"atoms": "Si6–O8", "group": "OH", "length_ang": 1.646, "bond_order": 0.71, "charge": -0.89, "hydrogen_bonds_accepted": 1, "angle_from_the_leaving_atom": 110}, {"atoms": "Si6–O9", "group": "OH", "length_ang": 1.627, "bond_order": 0.77, "charge": -0.91, "hydrogen_bonds_accepted": 0, "angle_from_the_leaving_atom": 105}]}, {"point": "saddle 1", "what": "Between the two ends of its descents, Si6–F10 forms and H28 moves from F10 to O14.", "unstable_mode_per_cm": "208i", "that_mode_mostly_changes": ["Si6–F10", "F10–H28", "O14–H28"], "free_energy_at_25_C_kJ_per_mol": {"ωB97M-V": 48.8, "PBE0-D3(BJ)": 49.5, "r²SCAN-D4": 42.8, "LC-ωPBE-D3(BJ)": 53.5, "ωB97M-V in C-PCM": 51.2}, "energy_without_thermal_terms_by_ωB97M-V_kJ_per_mol": -35.5, "centre": "Si6", "centre's_charge": 1.92, "centre's_neighbours": [{"atoms": "Si6–O5", "group": "O(Si), which leaves", "length_ang": 1.627, "bond_order": 0.68, "charge": -1.02, "hydrogen_bonds_accepted": 0}, {"atoms": "Si6–O7", "group": "OH", "length_ang": 1.643, "bond_order": 0.76, "charge": -0.91, "hydrogen_bonds_accepted": 0, "angle_from_the_leaving_atom": 120}, {"atoms": "Si6–O8", "group": "OH", "length_ang": 1.66, "bond_order": 0.71, "charge": -0.88, "hydrogen_bonds_accepted": 1, "angle_from_the_leaving_atom": 116}, {"atoms": "Si6–O9", "group": "OH", "length_ang": 1.706, "bond_order": 0.6, "charge": -0.87, "hydrogen_bonds_accepted": 1, "angle_from_the_leaving_atom": 97}, {"atoms": "Si6–F10", "group": "F", "length_ang": 2.118, "bond_order": 0.24, "charge": -0.59, "hydrogen_bonds_accepted": 1, "angle_from_the_leaving_atom": 84}], "other_changing_bonds": [{"atoms": "F10–H28", "length_ang": 1.249, "bond_order": 0.31}, {"atoms": "O14–H28", "length_ang": 1.117, "bond_order": 0.51}]}, {"point": "intermediate 1", "what": "an adduct", "molecules": "Si₂H₆O₇F⁻ + Cl⁻ + 2 H₃O⁺ + H₂O", "free_energy_at_25_C_kJ_per_mol": {"ωB97M-V": 25.9, "PBE0-D3(BJ)": 26.6, "r²SCAN-D4": 22.0, "LC-ωPBE-D3(BJ)": 29.7, "ωB97M-V in C-PCM": 25.4}, "energy_without_thermal_terms_by_ωB97M-V_kJ_per_mol": -60.2, "centre": "Si6", "centre's_charge": 1.93, "centre's_neighbours": [{"atoms": "Si6–O5", "group": "O(Si), which leaves", "length_ang": 1.711, "bond_order": 0.56, "charge": -1.04, "hydrogen_bonds_accepted": 0}, {"atoms": "Si6–O7", "group": "OH", "length_ang": 1.672, "bond_order": 0.72, "charge": -0.92, "hydrogen_bonds_accepted": 0, "angle_from_the_leaving_atom": 93}, {"atoms": "Si6–O8", "group": "OH", "length_ang": 1.702, "bond_order": 0.63, "charge": -0.84, "hydrogen_bonds_accepted": 1, "angle_from_the_leaving_atom": 89}, {"atoms": "Si6–O9", "group": "OH", "length_ang": 1.705, "bond_order": 0.62, "charge": -0.84, "hydrogen_bonds_accepted": 1, "angle_from_the_leaving_atom": 91}, {"atoms": "Si6–F10", "group": "F", "length_ang": 1.741, "bond_order": 0.48, "charge": -0.66, "hydrogen_bonds_accepted": 0, "angle_from_the_leaving_atom": 177}]}, {"point": "saddle 2", "what": "Between the two ends of its descents, H22 moves from O12 to O5.", "unstable_mode_per_cm": "182i", "that_mode_mostly_changes": ["O5–H22", "O12–H22"], "free_energy_at_25_C_kJ_per_mol": {"ωB97M-V": 24.3, "PBE0-D3(BJ)": 24.8, "r²SCAN-D4": 18.2, "LC-ωPBE-D3(BJ)": 27.3, "ωB97M-V in C-PCM": 25.7}, "energy_without_thermal_terms_by_ωB97M-V_kJ_per_mol": -56.1, "note": "By ωB97M-V, with the thermal terms, it lies under a neighbouring minimum, and so is no barrier from that side.", "centre": "Si6", "centre's_charge": 1.93, "centre's_neighbours": [{"atoms": "Si6–O5", "group": "O(Si), which leaves", "length_ang": 1.817, "bond_order": 0.45, "charge": -0.95, "hydrogen_bonds_accepted": 1}, {"atoms": "Si6–O7", "group": "OH", "length_ang": 1.674, "bond_order": 0.69, "charge": -0.9, "hydrogen_bonds_accepted": 0, "angle_from_the_leaving_atom": 88}, {"atoms": "Si6–O8", "group": "OH", "length_ang": 1.691, "bond_order": 0.65, "charge": -0.85, "hydrogen_bonds_accepted": 1, "angle_from_the_leaving_atom": 88}, {"atoms": "Si6–O9", "group": "OH", "length_ang": 1.664, "bond_order": 0.72, "charge": -0.92, "hydrogen_bonds_accepted": 0, "angle_from_the_leaving_atom": 88}, {"atoms": "Si6–F10", "group": "F", "length_ang": 1.714, "bond_order": 0.51, "charge": -0.65, "hydrogen_bonds_accepted": 0, "angle_from_the_leaving_atom": 178}], "other_changing_bonds": [{"atoms": "O5–H22", "length_ang": 1.288, "bond_order": 0.33}, {"atoms": "O12–H22", "length_ang": 1.14, "bond_order": 0.49}]}, {"point": "intermediate 2", "what": "an adduct", "molecules": "Si₂H₇O₇F + Cl⁻ + H₃O⁺ + 2 H₂O", "free_energy_at_25_C_kJ_per_mol": {"ωB97M-V": 18.0, "PBE0-D3(BJ)": 21.8, "r²SCAN-D4": 16.7, "LC-ωPBE-D3(BJ)": 23.2, "ωB97M-V in C-PCM": 15.4}, "energy_without_thermal_terms_by_ωB97M-V_kJ_per_mol": -64.1, "centre": "Si6", "centre's_charge": 1.94, "centre's_neighbours": [{"atoms": "Si6–O5", "group": "OH(Si), which leaves", "length_ang": 1.895, "bond_order": 0.37, "charge": -0.86, "hydrogen_bonds_accepted": 0}, {"atoms": "Si6–O7", "group": "OH", "length_ang": 1.664, "bond_order": 0.7, "charge": -0.9, "hydrogen_bonds_accepted": 0, "angle_from_the_leaving_atom": 85}, {"atoms": "Si6–O8", "group": "OH", "length_ang": 1.68, "bond_order": 0.66, "charge": -0.85, "hydrogen_bonds_accepted": 1, "angle_from_the_leaving_atom": 86}, {"atoms": "Si6–O9", "group": "OH", "length_ang": 1.655, "bond_order": 0.73, "charge": -0.92, "hydrogen_bonds_accepted": 0, "angle_from_the_leaving_atom": 87}, {"atoms": "Si6–F10", "group": "F", "length_ang": 1.689, "bond_order": 0.53, "charge": -0.64, "hydrogen_bonds_accepted": 0, "angle_from_the_leaving_atom": 178}]}, {"point": "saddle 3", "what": "Between the two ends of its descents, Si6–O5 breaks.", "unstable_mode_per_cm": "130i", "that_mode_mostly_changes": ["O5–Si6"], "free_energy_at_25_C_kJ_per_mol": {"ωB97M-V": 23.3, "PBE0-D3(BJ)": 27.7, "r²SCAN-D4": 23.8, "LC-ωPBE-D3(BJ)": 32.1, "ωB97M-V in C-PCM": 22.0}, "energy_without_thermal_terms_by_ωB97M-V_kJ_per_mol": -56.4, "centre": "Si6", "centre's_charge": 1.97, "centre's_neighbours": [{"atoms": "Si6–O5", "group": "OH(Si), which leaves", "length_ang": 2.271, "bond_order": 0.2, "charge": -0.88, "hydrogen_bonds_accepted": 0}, {"atoms": "Si6–O7", "group": "OH", "length_ang": 1.646, "bond_order": 0.72, "charge": -0.89, "hydrogen_bonds_accepted": 1, "angle_from_the_leaving_atom": 81}, {"atoms": "Si6–O8", "group": "OH", "length_ang": 1.658, "bond_order": 0.69, "charge": -0.86, "hydrogen_bonds_accepted": 1, "angle_from_the_leaving_atom": 80}, {"atoms": "Si6–O9", "group": "OH", "length_ang": 1.633, "bond_order": 0.77, "charge": -0.9, "hydrogen_bonds_accepted": 0, "angle_from_the_leaving_atom": 83}, {"atoms": "Si6–F10", "group": "F", "length_ang": 1.64, "bond_order": 0.58, "charge": -0.61, "hydrogen_bonds_accepted": 0, "angle_from_the_leaving_atom": 178}]}, {"point": "the products' complex", "molecules": "SiH₄O₄ + SiH₃O₃F + Cl⁻ + H₃O⁺ + 2 H₂O", "free_energy_at_25_C_kJ_per_mol": {"ωB97M-V": 0.9, "PBE0-D3(BJ)": -3.5, "r²SCAN-D4": -4.5, "LC-ωPBE-D3(BJ)": 9.2, "ωB97M-V in C-PCM": 0.7}, "energy_without_thermal_terms_by_ωB97M-V_kJ_per_mol": -81.5, "centre": "Si6", "centre's_charge": 2.01, "centre's_neighbours": [{"atoms": "Si6–O5", "group": "OH(Si), which leaves", "length_ang": 3.572, "bond_order": 0, "charge": -0.9, "hydrogen_bonds_accepted": 1}, {"atoms": "Si6–O7", "group": "OH", "length_ang": 1.634, "bond_order": 0.74, "charge": -0.89, "hydrogen_bonds_accepted": 1}, {"atoms": "Si6–O8", "group": "OH", "length_ang": 1.626, "bond_order": 0.75, "charge": -0.9, "hydrogen_bonds_accepted": 1}, {"atoms": "Si6–O9", "group": "OH", "length_ang": 1.614, "bond_order": 0.8, "charge": -0.93, "hydrogen_bonds_accepted": 0}, {"atoms": "Si6–F10", "group": "F", "length_ang": 1.606, "bond_order": 0.63, "charge": -0.58, "hydrogen_bonds_accepted": 0}]}], "barrier": {"at_25_C_kJ_per_mol": {"ωB97M-V": 48.8, "PBE0-D3(BJ)": 49.5, "r²SCAN-D4": 42.8, "LC-ωPBE-D3(BJ)": 53.5, "ωB97M-V in C-PCM": 51.2}, "range_over_the_methods_kJ_per_mol": 10.7, "that_range_as_percent_of_ωB97M-V's_barrier": 22, "by_ωB97M-V_it_runs": "from the separate reactants to saddle 1", "its_parts_by_ωB97M-V_kJ_per_mol": {"energy_in_a_vacuum": -95.8, "the_continuum": 60.3, "zero_point_energy": 21.5, "thermal_enthalpy": -5.3, "minus_T_times_entropy": 68.2}, "the_same_rise_by_the_structures'_B3LYP-D4_kJ_per_mol": 45.1}, "rates": [{"celsius": 25, "barrier_by_ωB97M-V_kJ_per_mol": 48.8, "log10_of_the_rate_per_second_with_1_mol_per_L_of_etchant_with_its_parts_together": {"ωB97M-V": 4.2, "PBE0-D3(BJ)": 4.1, "r²SCAN-D4": 5.3, "LC-ωPBE-D3(BJ)": 3.4, "ωB97M-V in C-PCM": 3.8}}, {"celsius": 80, "barrier_by_ωB97M-V_kJ_per_mol": 61.3, "log10_of_the_rate_per_second_with_1_mol_per_L_of_etchant_with_its_parts_together": {"ωB97M-V": 3.8, "PBE0-D3(BJ)": 3.7, "r²SCAN-D4": 4.7, "LC-ωPBE-D3(BJ)": 3.1, "ωB97M-V in C-PCM": 3.4}}], "another_path": {"mechanism": "associative: the centre takes a new group, and the bond breaks afterwards", "points": ["the reactants' complex", {"point": "saddle 4", "what": "Between the two ends of its descents, Si6–F10 forms and H21 moves from O13 to O8.", "unstable_mode_per_cm": "198i", "that_mode_mostly_changes": ["Si6–F10"], "free_energy_at_25_C_kJ_per_mol": {"ωB97M-V": 55.2, "PBE0-D3(BJ)": 56.2, "r²SCAN-D4": 50.3, "LC-ωPBE-D3(BJ)": 59.6, "ωB97M-V in C-PCM": 56.7}, "energy_without_thermal_terms_by_ωB97M-V_kJ_per_mol": -21.7, "centre": "Si6", "centre's_charge": 1.94, "centre's_neighbours": [{"atoms": "Si6–O5", "group": "O(Si), which leaves", "length_ang": 1.629, "bond_order": 0.68, "charge": -1.02, "hydrogen_bonds_accepted": 0}, {"atoms": "Si6–O7", "group": "OH", "length_ang": 1.639, "bond_order": 0.76, "charge": -0.91, "hydrogen_bonds_accepted": 0, "angle_from_the_leaving_atom": 116}, {"atoms": "Si6–O8", "group": "OH", "length_ang": 1.701, "bond_order": 0.6, "charge": -0.84, "hydrogen_bonds_accepted": 1, "angle_from_the_leaving_atom": 98}, {"atoms": "Si6–O9", "group": "OH", "length_ang": 1.641, "bond_order": 0.75, "charge": -0.91, "hydrogen_bonds_accepted": 0, "angle_from_the_leaving_atom": 117}, {"atoms": "Si6–F10", "group": "F", "length_ang": 2.249, "bond_order": 0.2, "charge": -0.64, "hydrogen_bonds_accepted": 1, "angle_from_the_leaving_atom": 85}], "other_changing_bonds": [{"atoms": "O8–H21", "length_ang": 1.414, "bond_order": 0.25}, {"atoms": "O13–H21", "length_ang": 1.068, "bond_order": 0.58}]}, {"point": "intermediate 3", "what": "an adduct", "molecules": "Si₂H₇O₇F + Cl⁻ + H₃O⁺ + 2 H₂O", "free_energy_at_25_C_kJ_per_mol": {"ωB97M-V": 13.4, "PBE0-D3(BJ)": 19.6, "r²SCAN-D4": 13.9, "LC-ωPBE-D3(BJ)": 24.2, "ωB97M-V in C-PCM": 15.2}, "energy_without_thermal_terms_by_ωB97M-V_kJ_per_mol": -77.8, "centre": "Si6", "centre's_charge": 1.94, "centre's_neighbours": [{"atoms": "Si6–O5", "group": "O(Si), which leaves", "length_ang": 1.646, "bond_order": 0.67, "charge": -1.02, "hydrogen_bonds_accepted": 0}, {"atoms": "Si6–O7", "group": "OH", "length_ang": 1.663, "bond_order": 0.7, "charge": -0.89, "hydrogen_bonds_accepted": 1, "angle_from_the_leaving_atom": 115}, {"atoms": "Si6–O8", "group": "OH", "length_ang": 1.646, "bond_order": 0.76, "charge": -0.9, "hydrogen_bonds_accepted": 0, "angle_from_the_leaving_atom": 120}, {"atoms": "Si6–O9", "group": "OH₂", "length_ang": 2.054, "bond_order": 0.3, "charge": -0.71, "hydrogen_bonds_accepted": 0, "angle_from_the_leaving_atom": 85}, {"atoms": "Si6–F10", "group": "F", "length_ang": 1.664, "bond_order": 0.54, "charge": -0.63, "hydrogen_bonds_accepted": 0, "angle_from_the_leaving_atom": 97}]}, {"point": "saddle 5", "what": "Between the two ends of its descents, H24 moves from O12 to O5.", "unstable_mode_per_cm": "542i", "that_mode_mostly_changes": ["O12–H24", "O5–H24"], "free_energy_at_25_C_kJ_per_mol": {"ωB97M-V": 22.8, "PBE0-D3(BJ)": 28.2, "r²SCAN-D4": 20.0, "LC-ωPBE-D3(BJ)": 27.7, "ωB97M-V in C-PCM": 21.5}, "energy_without_thermal_terms_by_ωB97M-V_kJ_per_mol": -48.8, "note": "By ωB97M-V, with the thermal terms, it lies under a neighbouring minimum, and so is no barrier from that side.", "centre": "Si6", "centre's_charge": 1.94, "centre's_neighbours": [{"atoms": "Si6–O5", "group": "OH(Si), which leaves", "length_ang": 1.812, "bond_order": 0.45, "charge": -0.93, "hydrogen_bonds_accepted": 0}, {"atoms": "Si6–O7", "group": "OH", "length_ang": 1.654, "bond_order": 0.74, "charge": -0.91, "hydrogen_bonds_accepted": 0, "angle_from_the_leaving_atom": 89}, {"atoms": "Si6–O8", "group": "OH", "length_ang": 1.658, "bond_order": 0.72, "charge": -0.89, "hydrogen_bonds_accepted": 0, "angle_from_the_leaving_atom": 89}, {"atoms": "Si6–O9", "group": "OH₂", "length_ang": 1.736, "bond_order": 0.54, "charge": -0.72, "hydrogen_bonds_accepted": 0, "angle_from_the_leaving_atom": 87}, {"atoms": "Si6–F10", "group": "F", "length_ang": 1.689, "bond_order": 0.53, "charge": -0.64, "hydrogen_bonds_accepted": 0, "angle_from_the_leaving_atom": 175}], "other_changing_bonds": [{"atoms": "O5–H24", "length_ang": 1.202, "bond_order": 0.41}, {"atoms": "O12–H24", "length_ang": 1.215, "bond_order": 0.41}], "other_imaginary_modes_counted_as_real_per_cm": ["30i"]}, {"point": "intermediate 4", "what": "an adduct", "molecules": "Si₂H₈O₇F⁺ + Cl⁻ + 3 H₂O", "free_energy_at_25_C_kJ_per_mol": {"ωB97M-V": 25.9, "PBE0-D3(BJ)": 33.1, "r²SCAN-D4": 26.0, "LC-ωPBE-D3(BJ)": 32.3, "ωB97M-V in C-PCM": 22.7}, "energy_without_thermal_terms_by_ωB97M-V_kJ_per_mol": -51.9, "centre": "Si6", "centre's_charge": 1.95, "centre's_neighbours": [{"atoms": "Si6–O5", "group": "OH(Si), which leaves", "length_ang": 1.855, "bond_order": 0.41, "charge": -0.87, "hydrogen_bonds_accepted": 0}, {"atoms": "Si6–O7", "group": "OH", "length_ang": 1.649, "bond_order": 0.75, "charge": -0.91, "hydrogen_bonds_accepted": 0, "angle_from_the_leaving_atom": 87}, {"atoms": "Si6–O8", "group": "OH", "length_ang": 1.652, "bond_order": 0.73, "charge": -0.89, "hydrogen_bonds_accepted": 0, "angle_from_the_leaving_atom": 87}, {"atoms": "Si6–O9", "group": "OH₂", "length_ang": 1.727, "bond_order": 0.56, "charge": -0.72, "hydrogen_bonds_accepted": 0, "angle_from_the_leaving_atom": 86}, {"atoms": "Si6–F10", "group": "F", "length_ang": 1.678, "bond_order": 0.54, "charge": -0.63, "hydrogen_bonds_accepted": 0, "angle_from_the_leaving_atom": 175}]}, {"point": "saddle 6", "what": "Between the two ends of its descents, H24 moves from O9 to O12.", "unstable_mode_per_cm": "488i", "that_mode_mostly_changes": ["O12–H24", "O9–H24"], "free_energy_at_25_C_kJ_per_mol": {"ωB97M-V": 26.2, "PBE0-D3(BJ)": 31.2, "r²SCAN-D4": 22.8, "LC-ωPBE-D3(BJ)": 31.1, "ωB97M-V in C-PCM": 22.7}, "energy_without_thermal_terms_by_ωB97M-V_kJ_per_mol": -42.7, "centre": "Si6", "centre's_charge": 1.95, "centre's_neighbours": [{"atoms": "Si6–O5", "group": "OH(Si), which leaves", "length_ang": 1.929, "bond_order": 0.36, "charge": -0.87, "hydrogen_bonds_accepted": 0}, {"atoms": "Si6–O7", "group": "OH", "length_ang": 1.653, "bond_order": 0.72, "charge": -0.9, "hydrogen_bonds_accepted": 0, "angle_from_the_leaving_atom": 84}, {"atoms": "Si6–O8", "group": "OH", "length_ang": 1.648, "bond_order": 0.75, "charge": -0.91, "hydrogen_bonds_accepted": 0, "angle_from_the_leaving_atom": 90}, {"atoms": "Si6–O9", "group": "OH₂", "length_ang": 1.7, "bond_order": 0.61, "charge": -0.78, "hydrogen_bonds_accepted": 0, "angle_from_the_leaving_atom": 85}, {"atoms": "Si6–F10", "group": "F", "length_ang": 1.668, "bond_order": 0.54, "charge": -0.63, "hydrogen_bonds_accepted": 0, "angle_from_the_leaving_atom": 176}], "other_changing_bonds": [{"atoms": "O9–H24", "length_ang": 1.181, "bond_order": 0.44}, {"atoms": "O12–H24", "length_ang": 1.237, "bond_order": 0.39}]}, "intermediate 2", "saddle 3", "the products' complex"], "barrier_at_25_C_kJ_per_mol": {"ωB97M-V": 55.2, "PBE0-D3(BJ)": 56.2, "r²SCAN-D4": 50.3, "LC-ωPBE-D3(BJ)": 59.6, "ωB97M-V in C-PCM": 56.7}}, "net_reaction": {"about": "That bond's reaction with the neutral reagent, between separate molecules in the continuum with no explicit water, each at 1 mol/L but for water, which is pure. Against eight measured equilibria, ωB97M-V's net reactions are 28 kJ/mol (109%) too favourable for the four in which HF replaces a borate's OH, and 6 (47%) off on average for the rest. Against the NBS tables (Wagman et al., J. Phys. Chem. Ref. Data 11, Suppl. 2, 1982), ωB97M-V in SMD hydrates a lone HF 14 kJ/mol (43%) too weakly, and a water 4 kJ/mol (16%) too strongly, which by itself makes the side with HF too high.", "smiles": "F + O[Si](O)(O)O[Si](O)(O)O >> O[Si](O)(O)F + O[Si](O)(O)O", "free_energy_at_25_C_kJ_per_mol": {"ωB97M-V": -34.1, "PBE0-D3(BJ)": -32.7, "r²SCAN-D4": -37.0, "LC-ωPBE-D3(BJ)": -31.2, "CCSD(T)": -33.4, "ωB97M-V in C-PCM": -30.8}, "energy_without_thermal_terms_by_ωB97M-V_kJ_per_mol": -21.6}, "starts_in_the_search": 10458, "series": ["Si–OSi(OH)₃, with OH or F on the centre, in which what changes is the number of F groups on the centre", "Si(OH)–OSi(OH)₃, with OH or OSi(OH)₃ on the centre, in which what changes is the number of OSi(OH)₃ groups on the centre", "Si(OH)₃ bound to another Si through O, in which what changes is the group that leaves", "Si(OH)₃ bound to a glass's dopant through O, in which what changes is the group that leaves", "Si–OSi(OH)₃, with OH or CH₃ on the centre, in which what changes is the number of CH₃ groups on the centre", "M(OH)₃–OM(OH)₃, in which what changes is the element M", "M(OH)₃–OSi(OH)₃, in which what changes is the element M", "Si(OH)₃–OSi(OH)₃ with each etchant"], "structures_ang": {"the separate cluster": ["O -1.557 0.473 2.389", "Si -0.546 -0.387 1.442", "O -1.241 -1.705 0.764", "O 0.661 -0.760 2.476", "O -0.027 0.503 0.187", "Si 0.542 0.548 -1.333", "O -0.601 0.223 -2.450", "O 1.672 -0.627 -1.416", "O 1.112 2.045 -1.658", "H -2.380 0.815 2.008", "H -1.608 -2.391 1.341", "H 1.400 -1.299 2.157", "H -1.300 0.872 -2.620", "H 2.145 -0.771 -2.250", "H 1.728 2.463 -1.038"], "the reactants' complex": ["O 1.037 -1.650 -0.654", "Si 1.350 -0.421 -1.713", "O 1.456 -0.969 -3.244", "O 2.808 0.199 -1.384", "O 0.182 0.703 -1.568", "Si -1.274 1.174 -1.021", "O -2.463 0.239 -1.625", "O -1.290 1.153 0.625", "O -1.449 2.710 -1.526", "F 2.852 2.106 0.544", "Cl -1.790 -2.741 -1.048", "O 0.846 -1.250 1.911", "O 1.010 1.375 1.979", "O -1.716 -1.335 1.723", "H 0.166 -2.119 -0.780", "H 0.712 -1.454 -3.633", "H 2.888 0.900 -0.702", "H -2.367 -0.738 -1.508", "H -1.577 0.320 1.073", "H -2.224 3.217 -1.242", "H 2.099 1.844 1.152", "H 0.933 1.848 2.825", "H 1.046 -1.431 0.930", "H -0.172 -1.350 1.970", "H 1.019 -0.265 2.049", "H 0.134 1.463 1.510", "H -2.329 -1.616 2.421", "H -1.887 -1.910 0.936"], "saddle 1": ["O 2.060 -1.570 -1.152", "Si 0.659 -1.930 -0.415", "O -0.569 -2.174 -1.502", "O 1.000 -3.295 0.411", "O 0.121 -0.737 0.513", "Si -0.697 0.232 1.533", "O -0.808 -0.172 3.121", "O -0.846 1.815 1.057", "O -2.259 -0.264 1.061", "F 1.232 0.877 2.122", "Cl 1.903 1.273 -2.352", "O -1.152 1.819 -1.747", "O -2.445 -0.342 -1.490", "O 2.849 1.447 0.492", "H 2.089 -0.700 -1.621", "H -0.458 -2.823 -2.214", "H 0.291 -3.749 0.889", "H -0.028 0.044 3.653", "H -0.099 2.388 1.288", "H -3.004 0.130 1.539", "H -2.518 -0.320 -0.464", "H -0.222 1.632 -2.022", "H -1.077 2.007 -0.784", "H -1.792 -1.089 -1.657", "H 3.155 2.355 0.664", "H -1.935 0.543 -1.716", "H 2.481 1.428 -0.451", "H 2.070 1.174 1.245"], "intermediate 1": ["O 1.224 -1.903 1.095", "Si 1.787 -0.730 0.062", "O 2.822 -1.511 -0.941", "O 2.643 0.404 0.864", "O 0.476 -0.133 -0.615", "Si -0.548 0.039 -1.975", "O 0.743 0.089 -3.036", "O -1.182 1.462 -1.290", "O -1.317 -1.436 -1.602", "F -1.660 0.231 -3.300", "Cl -2.731 -0.393 2.452", "O -1.299 -2.358 0.733", "O -1.318 1.904 1.176", "O 1.067 2.218 2.212", "H 1.832 -2.401 1.662", "H 3.280 -0.998 -1.623", "H 2.130 1.081 1.365", "H 0.478 0.194 -3.961", "H -1.905 1.870 -1.788", "H -2.062 -1.671 -2.175", "H -1.773 1.113 1.618", "H -0.319 -2.277 0.977", "H -1.801 -1.704 1.327", "H -1.363 -1.998 -0.249", "H 1.363 3.139 2.118", "H -0.395 2.010 1.579", "H -1.236 1.712 0.150", "H 1.065 2.048 3.169"], "saddle 2": ["O -0.822 2.530 0.301", "Si 0.110 1.438 1.054", "O 0.062 1.878 2.626", "O 1.641 1.526 0.446", "O -0.490 -0.077 0.812", "Si 0.301 -1.699 1.033", "O 1.585 -0.909 1.760", "O 0.263 -1.868 -0.649", "O -1.028 -2.174 1.915", "F 1.061 -3.226 1.194", "Cl -2.388 1.593 -2.272", "O -2.775 -0.297 0.027", "O 0.054 -0.192 -2.556", "O 1.943 1.461 -2.273", "H -1.255 2.317 -0.557", "H 0.622 1.398 3.254", "H 2.195 0.789 0.768", "H 2.313 -1.481 2.042", "H 0.615 -2.709 -0.978", "H -0.998 -3.099 2.199", "H 0.100 -0.848 -1.763", "H -1.718 -0.195 0.441", "H -3.416 0.026 0.686", "H -2.822 0.323 -0.765", "H 0.860 0.467 -2.476", "H -0.779 0.361 -2.474", "H 2.815 1.105 -2.507", "H 1.948 1.563 -1.289"], "intermediate 2": ["O -0.824 2.546 0.328", "Si 0.153 1.483 1.048", "O 0.174 1.905 2.618", "O 1.639 1.530 0.353", "O -0.478 -0.055 0.843", "Si 0.364 -1.725 1.146", "O 1.561 -0.819 1.862", "O 0.349 -1.901 -0.524", "O -1.001 -2.148 1.983", "F 1.152 -3.199 1.390", "Cl -2.288 1.682 -2.268", "O -2.880 -0.209 0.117", "O -0.008 -0.282 -2.487", "O 1.977 1.273 -2.358", "H -1.254 2.343 -0.540", "H 0.739 1.400 3.222", "H 2.247 0.850 0.697", "H 2.324 -1.312 2.197", "H 0.721 -2.734 -0.853", "H -1.002 -3.060 2.309", "H 0.075 -0.902 -1.677", "H -1.484 -0.141 0.560", "H -2.895 0.320 -0.718", "H -3.113 -1.115 -0.142", "H 0.820 0.354 -2.482", "H -0.817 0.309 -2.383", "H 1.932 1.507 -1.401", "H 1.820 2.101 -2.841"], "saddle 3": ["O -0.803 2.523 0.295", "Si 0.099 1.436 1.091", "O 0.074 1.767 2.689", "O 1.638 1.460 0.508", "O -0.481 -0.092 0.917", "Si 0.585 -2.095 1.021", "O 1.869 -1.116 1.340", "O 0.060 -2.122 -0.551", "O -0.499 -2.377 2.209", "F 1.320 -3.560 1.061", "Cl -2.269 1.637 -2.293", "O -2.884 -0.423 0.003", "O -0.008 -0.326 -2.443", "O 2.017 1.139 -2.175", "H -1.216 2.298 -0.576", "H 0.549 2.543 3.023", "H 2.109 0.636 0.764", "H 2.712 -1.564 1.515", "H 0.194 -2.967 -1.013", "H -1.058 -1.633 2.477", "H -0.020 -0.976 -1.667", "H -1.436 -0.222 0.599", "H -3.572 -0.104 0.607", "H -2.894 0.207 -0.755", "H 0.846 0.280 -2.357", "H -0.809 0.286 -2.376", "H 1.946 1.404 -1.225", "H 1.930 1.959 -2.688"], "the products' complex": ["O -1.306 2.776 0.367", "Si -0.280 2.007 1.366", "O -0.226 2.824 2.779", "O 1.275 1.971 0.825", "O -0.700 0.443 1.573", "Si 0.908 -2.520 0.393", "O 2.318 -2.088 -0.311", "O -0.231 -2.184 -0.718", "O 0.628 -1.858 1.837", "F 0.969 -4.103 0.659", "Cl -2.252 1.393 -2.242", "O -2.404 -0.816 -0.052", "O 0.205 -0.314 -2.580", "O 2.175 0.546 -1.349", "H -1.588 2.357 -0.484", "H -1.056 3.051 3.225", "H 1.790 2.793 0.855", "H 3.159 -2.320 0.112", "H -1.112 -1.808 -0.431", "H 0.222 -0.951 1.852", "H 0.018 -1.108 -1.999", "H -1.441 0.044 1.043", "H -2.552 -0.178 -0.792", "H -3.275 -1.161 0.201", "H 1.044 0.153 -2.095", "H -0.599 0.291 -2.494", "H 2.445 -0.316 -0.964", "H 1.864 1.079 -0.577"], "saddle 4": ["O 1.111 -1.048 -1.732", "Si -0.116 -1.295 -0.670", "O -1.503 -1.767 -1.437", "O 0.232 -2.433 0.425", "O -0.444 0.167 -0.089", "Si -1.166 1.220 0.924", "O -0.539 2.734 0.945", "O -2.552 1.530 -0.013", "O -1.896 0.602 2.258", "F 0.620 0.864 2.243", "Cl 3.070 -2.591 1.500", "O 2.758 1.080 -1.099", "O -3.421 -0.059 -1.704", "O 2.797 0.394 1.396", "H 1.553 -1.809 -2.139", "H -1.621 -2.685 -1.727", "H 1.157 -2.502 0.791", "H 0.253 2.815 1.498", "H -3.212 2.144 0.343", "H -1.269 0.372 2.961", "H -3.091 0.665 -0.993", "H 2.229 0.339 -1.474", "H 3.621 1.035 -1.537", "H -2.717 -0.794 -1.693", "H 2.828 0.676 0.416", "H -3.413 0.347 -2.590", "H 2.928 -0.606 1.423", "H 1.802 0.604 1.776"], "intermediate 3": ["O -1.392 0.685 2.584", "Si -0.833 1.537 1.314", "O 0.807 1.346 1.283", "O -1.267 3.099 1.490", "O -1.448 1.076 -0.114", "Si -1.832 -0.290 -0.948", "O -0.799 -1.575 -0.731", "O -2.882 -0.207 -2.213", "O -0.444 0.375 -2.309", "F -3.009 -0.841 0.092", "Cl -0.741 -2.385 2.406", "O 1.840 1.185 -1.177", "O 1.816 -1.019 1.762", "O 1.925 -1.526 -0.719", "H -1.241 -0.291 2.601", "H 1.252 1.461 0.400", "H -0.944 3.594 2.258", "H -0.950 -2.049 0.116", "H -2.554 0.181 -3.036", "H -0.167 -0.269 -2.981", "H 0.949 -1.618 -0.873", "H 1.007 -1.556 2.065", "H 2.493 1.743 -1.627", "H 0.398 0.752 -1.928", "H 1.485 -0.061 1.697", "H 1.968 -1.297 0.773", "H 2.347 -2.332 -1.057", "H 2.216 0.279 -1.128"], "saddle 5": ["O -0.584 -1.877 -1.664", "Si -0.984 -2.025 -0.089", "O -0.439 -3.440 0.497", "O -2.588 -2.041 0.178", "O -0.354 -0.715 0.737", "Si 1.367 -0.178 0.915", "O 1.025 0.258 2.473", "O 1.844 -1.703 0.474", "O 1.035 0.986 -0.330", "F 2.944 0.426 0.966", "Cl -3.804 0.716 -0.705", "O -1.937 0.851 1.673", "O -0.954 0.865 -1.945", "O 2.664 2.648 -1.331", "H -0.674 -0.971 -2.035", "H 0.527 -3.469 0.606", "H -3.110 -1.269 -0.144", "H 1.754 0.695 2.937", "H 2.798 -1.832 0.368", "H 0.204 0.978 -0.926", "H 2.939 3.336 -0.702", "H -2.354 0.515 2.484", "H -2.660 0.920 0.983", "H -1.139 0.040 1.247", "H -1.883 0.966 -1.616", "H -0.871 1.437 -2.724", "H 1.743 1.645 -0.696", "H 3.492 2.237 -1.630"], "intermediate 4": ["O -0.561 -1.886 -1.652", "Si -0.993 -2.039 -0.091", "O -0.459 -3.443 0.522", "O -2.593 -2.024 0.170", "O -0.354 -0.716 0.745", "Si 1.408 -0.159 0.909", "O 1.051 0.255 2.465", "O 1.833 -1.687 0.449", "O 1.039 0.999 -0.318", "F 2.978 0.430 0.951", "Cl -3.817 0.680 -0.771", "O -1.983 0.899 1.706", "O -0.942 0.848 -1.928", "O 2.640 2.679 -1.301", "H -0.652 -0.981 -2.025", "H 0.506 -3.501 0.619", "H -3.105 -1.246 -0.162", "H 1.768 0.700 2.941", "H 2.778 -1.844 0.308", "H 0.203 0.981 -0.914", "H 2.990 3.298 -0.639", "H -2.425 0.572 2.507", "H -2.690 0.954 1.013", "H -1.051 -0.055 1.205", "H -1.878 0.943 -1.614", "H -0.853 1.411 -2.713", "H 1.739 1.673 -0.687", "H 3.424 2.261 -1.695"], "saddle 6": ["O 3.469 0.270 -0.237", "Si 2.145 -0.174 0.587", "O 2.474 0.139 2.143", "O 1.684 -1.729 0.334", "O 0.795 0.708 0.151", "Si -0.129 0.797 -1.539", "O 1.221 0.051 -2.134", "O -0.225 2.435 -1.392", "O -1.323 -0.129 -0.760", "F -0.979 0.789 -2.974", "Cl -0.133 -0.523 3.759", "O -0.965 -1.717 1.024", "O -0.352 1.973 1.983", "O -3.535 -0.773 -1.962", "H 3.381 0.263 -1.204", "H 1.770 -0.098 2.795", "H 2.328 -2.444 0.455", "H 1.191 -0.195 -3.070", "H 0.262 2.857 -0.670", "H -2.166 -0.375 -1.267", "H -0.442 1.285 2.690", "H -0.070 -2.062 0.796", "H -0.847 -1.313 1.928", "H -1.169 -0.861 0.154", "H -3.395 -1.228 -2.809", "H -1.260 2.204 1.725", "H 0.313 1.252 0.916", "H -4.042 -1.401 -1.423"]}, "run_times": ["search by a learned potential (OrbMol-v2) plus a model of solvation (28 atoms): 823 s on 32 vCPUs (AMD EPYC).", "convergence of saddles, with the descents to their ends, by B3LYP-D4 in C-PCM water, in PySCF, 6 runs (28 atoms): 458 to 896 s each on 16 vCPUs (AMD EPYC, Intel Xeon).", "relaxation of the lowest candidates by B3LYP-D4 in C-PCM water, in PySCF, 7 runs (28 atoms): 153 to 822 s each on 16 vCPUs (AMD EPYC, Intel Xeon).", "vibrations by B3LYP-D4 in C-PCM water, in PySCF, 12 runs (28 atoms): 538 to 947 s each on 32 vCPUs (AMD EPYC, Intel Xeon).", "search by a learned potential (OrbMol-v2) plus a model of solvation, 2 runs (13 to 15 atoms): 152 to 255 s each on 16 vCPUs (AMD EPYC, Intel Xeon).", "relaxation of the lowest candidates by B3LYP-D4 in C-PCM water, in PySCF (15 atoms): 308 s on 8 vCPUs (Intel Xeon).", "vibrations by B3LYP-D4 in C-PCM water, in PySCF (15 atoms): 172 s on 16 vCPUs (AMD EPYC).", "relaxation of the lowest candidates by B3LYP-D4 in C-PCM water, in PySCF, 4 runs (2 to 13 atoms): 12 to 258 s each on 4 vCPUs (AMD EPYC).", "vibrations by B3LYP-D4 in C-PCM water, in PySCF, 4 runs (2 to 13 atoms): 7 to 166 s each on 4 vCPUs (AMD EPYC).", "search by a learned potential (OrbMol-v2) plus a model of solvation, 3 runs (2 to 9 atoms): 11 to 208 s each on 4 vCPUs (AMD EPYC).", "def2-TZVPD single points in PySCF, in four functionals in SMD water, and in ωB97M-V also in C-PCM and a vacuum, 12 runs (28 atoms): 592 to 893 s each on 8 vCPUs (AMD EPYC, Intel Xeon).", "def2-TZVPD single points in PySCF, in four functionals in SMD water, and in ωB97M-V also in C-PCM and a vacuum, 5 runs (2 to 15 atoms): 11 to 320 s each on 4 vCPUs (AMD EPYC, Intel Xeon)."]}